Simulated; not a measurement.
{"formula": "Zr5Sn3", "space_group": "P6_3/mcm", "property": "a calculation that gave no result", "of": "relaxed structure and ground state", "method": {"name": "SCAN", "program": "VASP 6.6.1", "in_general": "The crystal is relaxed with density functional theory in VASP, a plane-wave PAW code, using SCAN, a meta-GGA functional, with spin. DFT starts from a learned potential's guess (PET-MAD or PET-OMat) where that lies near the starting structure, and from the starting structure too where the guess goes far. A few collinear magnetic orders are tried wherever a moment survives, and the relaxation keeps the starting symmetry unless such an order lowers it. All this is at 0 K, for perfectly ordered crystals, without zero-point energy, spin–orbit coupling, a Hubbard U or long-range dispersion forces. VASP gives the energies, forces and stresses, and our own optimiser moves the atoms and the cell, with the stress corrected for the finite cutoff."}, "notes": ["Its times may leave out other runs that it had begun."], "structure": {"relaxed_in": null, "starting_structure": "a calculated one from the Materials Project", "before_relaxation": {"space_group": "P6_3/mcm", "cell": {"a": 8.524, "c": 5.798}, "sites": [["Zr", "4d", "1/3", "2/3", 0], ["Zr", "6g", 0.2493, 0, 0.25], ["Sn", "6g", 0.6092, 0, 0.25]]}}, "notes_on_the_results": {"notes": ["The electrons did not reach self-consistency."]}, "run_times": {"this_calculation": ["VASP, SCAN single point (16 atoms, 36 k-points, spin-polarised, light settings): 94 min on 4 vCPUs (AMD EPYC).", "The learned potential PET-OMat, finite-difference Hessian to precondition DFT's relaxation (16 atoms): 13 s on 4 vCPUs (AMD EPYC).", "VASP, SCAN relaxation (16 atoms, 80 k-points, 11 steps): 58 min on 16 vCPUs (Intel Xeon).", "VASP, SCAN single point, unfinished (16 atoms, 96 k-points, spin-polarised, light settings): 6.0 h on 4 vCPUs (AMD EPYC).", "VASP, SCAN single point, with its SCF unconverged, 2 runs (16 atoms, 175 k-points): 1.9 h each on 16 vCPUs (Intel Xeon).", "VASP, check of an input that wasn't run, unfinished: 2 s on 16 vCPUs (Intel Xeon).", "Together these used 106 vCPU-hours."]}}